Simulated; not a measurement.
{"formula": "YZr2Zn9", "space_group": "R-3m", "property": "relaxed structure and formation energy", "method": {"name": "r²SCAN", "program": "dft", "known_error": "On alloys and other crystals with few anions or none in our tests, it missed measured formation enthalpies by 0.05 eV per atom and volumes by 1.5% on average. Its competing phases and elements may have used any of our builds. Put on one zero, their energies agreed within 0.13 meV per atom in nine of ten, but about one magnetic run in fifty ended in another state."}, "notes": ["A learned potential took the relaxation's first steps, and DFT finished it. No distortion of lower symmetry was looked for, except any that an order of spins or orbitals brings, so the crystal may be unstable against one.", "The hull is built from a list of measured and predicted phases of these elements, in the same method. Most of those were relaxed by a learned potential and then loosely by DFT, which in a few left the potential's cell as it was.", "In our tests the cohesive energies of 22 transition metals missed by 0.4 eV per atom on average, and a compound carries its elements' errors in proportion.", "The states at the Fermi level are averaged over about 0.1 eV.", "A label such as Zn1 counts that element's sites, in the structure's order.", "The formation energy is relative to hcp Y (ferromagnetic in r²SCAN, unlike the real metal; the moments lower that metal by about 40 meV per Y atom), ω-Zr (lower in r²SCAN than its usual form) and hcp Zn.", "Our list of phases has no other structure of this formula, so none was compared.", "r²SCAN can give a metal moments that are too large, or that the real one lacks, and can choose the wrong order."], "values": {"formation_energy_eV_per_atom": -0.365, "energy_above_hull_meV_per_atom": 0, "cohesive_energy_eV_per_atom": 2.76, "band_gap_eV": 0.0, "states_at_fermi_level_per_eV_per_atom": 0.43, "unenhanced_sommerfeld_coefficient_mJ_per_K2_per_mol_of_atoms": 1.0, "density_g_per_cm3": 7.21, "volume_Å3_per_atom": 16.51, "magnetic_order": "ferromagnetic", "kind_of_order_is_decided_in_this_method": true, "net_moment_μB_per_formula_unit": 2.24, "dimensions_of_bonding": 3, "is_polar": false, "nearest_neighbours_Å": {"Zn–Zn": 2.57, "Zr–Zn": 2.99, "Y–Zn": 3.03}, "neighbours": {"Y": "18 Zn (6 at 3.03 and 12 at 3.37 Å) and 2 Zr at 3.62 Å", "Zr": "12 Zn (3 at 2.99, 6 at 3.02 and 3 at 3.07 Å), 3 Zr at 3.22 Å and 1 Y at 3.62 Å", "Zn1": "6 Zn at 2.57 Å and 6 Zr at 3.07 Å [icosahedron]", "Zn2": "9 Zn (3 at 2.58, 3 at 2.62 and 3 at 3.03 Å) and 3 Y at 3.03 Å", "Zn3": "7 Zn at 2.57 to 2.67 Å, 3 Zr (1 at 2.99 and 2 at 3.02 Å) and 2 Y at 3.37 Å [icosahedron]"}, "lowest_mixture_of_other_formulas": [{"formula": "YZn5", "space_group": "P6/mmm", "share_of_atoms": 0.5, "formation_energy_eV_per_atom": -0.345, "structure_is_from": "the Materials Project"}, {"formula": "ZrZn2", "space_group": "Fd-3m", "share_of_atoms": 0.5, "formation_energy_eV_per_atom": -0.374, "structure_is_from": "the Materials Project"}], "energy_above_that_mixture_meV_per_atom": -6}, "structure": {"cell": {"a": 5.239, "c": 24.998}, "sites": [["Y", "3a", 0, 0, 0], ["Zr", "6c", 0, 0, 0.1448], ["Zn", "3b", 0, 0, 0.5], ["Zn", "6c", 0, 0, 0.3352], ["Zn", "18h", 0.1633, 0.8367, 0.2488]], "relaxed_in": "r²SCAN", "before_relaxation": {"source": "a calculated one from the Alexandria database", "space_group": "R-3m", "cell": {"a": 5.299, "c": 25.187}, "sites": [["Y", "3a", 0, 0, 0], ["Zr", "6c", 0, 0, 0.1438], ["Zn", "3b", 0, 0, 0.5], ["Zn", "6c", 0, 0, 0.3354], ["Zn", "18h", 0.1628, 0.8372, 0.2481]]}}, "notes_on_the_results": {"notes": ["The relaxed crystal is itself among the listed phases, one from Alexandria."]}, "run_times": {"relaxation_and_ground_state": ["The learned potential PET-MAD, first guess at the structure, which DFT may not use (12 atoms): 16 s on 4 vCPUs (AMD EPYC).", "r²SCAN single point, 9 runs: from 6 s (12 atoms, 196 k-points, light settings) to 2.5 min (24 atoms, 512 k-points, spin-polarised) on 4 vCPUs, summing to 7.3 min.", "r²SCAN single point, 3 runs (spin-polarised): from 11 s (24 atoms, 98 k-points, light settings) to 5.6 min (48 atoms, 256 k-points) on 16 vCPUs (AMD EPYC), summing to 6.8 min.", "r²SCAN relaxation, 5 runs (spin-polarised): from 10 s (12 atoms, 196 k-points, 5 steps) to 2.6 min (48 atoms, 54 k-points, 4 steps) on 16 vCPUs (AMD EPYC), summing to 5.0 min.", "r²SCAN relaxation (24 atoms, 98 k-points, spin-polarised, 5 steps): 71 s on 4 vCPUs (Intel Xeon 6975P-C).", "r²SCAN relaxation (48 atoms, 256 k-points, spin-polarised, 4 steps): 14 s on one H100 GPU.", "r²SCAN single point (12 atoms, 196 k-points, spin-polarised, light settings): 75 s on 4 vCPUs (Intel Xeon 6975P-C).", "r²SCAN single point, 3 runs (24 atoms, spin-polarised, light settings): from 22 s (100 k-points) to 31 s (98 k-points) on 16 vCPUs (AMD EPYC), summing to 76 s.", "r²SCAN single point (24 atoms, 100 k-points, spin-polarised, light settings): 8 s on one H100 GPU.", "r²SCAN single point with band energies (12 atoms, 1,024 k-points, bands at 150 k-points, spin-polarised): 52 s on 16 vCPUs (AMD EPYC).", "Together these used 4.4 vCPU-hours and 23 s of an H100."]}}